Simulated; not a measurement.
{"formula": "Nb3Te0.75Sn0.25", "space_group": "Pm-3n", "property": "random alloy", "of": {"alloy": "Nb3Te1-xSnx", "x": 0.25}, "method": {"name": "r²SCAN on a special quasirandom cell of 64 atoms, at 0 K and without the entropy of mixing", "program": "The DFT code, and icet 4.0 for the arrangement", "known_error": "We have no test on such alloys, and in our tests on eight alloys of two metals, the mixing energy missed the measured or fitted one by 17 meV per atom on average, and by 48 in Cu–Au."}, "notes": ["The cell holds only 4 Sn atoms, so it is a rough stand-in for a random alloy.", "The distances are means over each shared site's 12 nearest atoms."], "values": {"mixing_energy_meV_per_atom": -29.1, "interaction_parameter_eV_per_shared_site": -0.622, "formation_energy_eV_per_atom": -0.259, "net_spin_moment_μB_per_atom": 0.0, "density_g_per_cm3": 9.15, "volume_Å3_per_atom": 18.34, "volume_above_vegards_law_percent": -0.2, "mean_nearest_neighbour_distances_Å": {"Nb–Te": 2.95, "Nb–Sn": 2.95}}, "structure": {"cell": {"a": 5.274}, "sites": [["Nb", "6c", 0.25, 0, 0.5], [{"Te": 0.75, "Sn": 0.25}, "2a", 0, 0, 0]], "relaxed_in": "r²SCAN", "starting_structure": "one between the relaxed Nb3Te and Nb3Sn, both begun in the structure of Nb3Te, which is a measured one from the Crystallography Open Database"}, "ground_state": {"method": "r²SCAN", "program": "dft", "energy_above_hull_meV_per_atom": 9}, "notes_on_the_results": {"notes": ["Among measured and predicted phases the hull is of Nb6SnTe (Pm-3), Nb5Te4 (I4/m) and Nb, and lies 38 meV per atom below the end members in this structure, from which the mixing energy is taken.", "The mixing energy takes the end members on the cell's own k-points, and would be −29.6 meV per atom with them on their usual meshes. In our tests on small cells of metals, the k-points left errors of up to 4 meV per atom in the mixing energy.", "The cell's spins were started in the ferromagnetic order that was found for Nb3Sn. No other start was tried, so a lower state may exist, and a real alloy's spins may be disordered. The mixing energy is taken from each end member's own lowest state, which for Nb3Te has no moments.", "The cell ended with next to no moment.", "The structure is the supercell's average, in Nb3Te's symmetry, and the atoms lie up to 0.02 Å from its sites. A learned potential took the relaxation's first steps, and DFT finished it.", "The formation energy is relative to bcc Nb, trigonal Te and grey Sn."]}, "run_times": {"this_property": ["The learned potential PET-MAD, first guess at the structure, which DFT may not use, 2 runs (8 atoms): 11 to 13 s each on 4 vCPUs (Intel Xeon).", "r²SCAN single point, 5 runs (8 atoms): from 5 s (686 k-points) to 8 s (256 k-points, spin-polarised, light settings) on 4 vCPUs (AMD EPYC), summing to 32 s.", "r²SCAN relaxation (8 atoms, 256 k-points, 4 steps): 5 s on 4 vCPUs (AMD EPYC).", "r²SCAN single point with band energies (8 atoms, 500 k-points, bands at 78 k-points): 9 s on 4 vCPUs (AMD EPYC).", "r²SCAN single point with density of states (8 atoms, 128 k-points, 1,024-point k-mesh for the density of states): 9 s on 4 vCPUs (AMD EPYC).", "r²SCAN+SOC single point with density of states (8 atoms, 128 k-points, 1,024-point k-mesh for the density of states): 8 s on 16 vCPUs (AMD EPYC).", "r²SCAN single point, 11 runs: from 5 s (8 atoms, 256 k-points, light settings) to 3.5 min (8 atoms, 768 k-points, spin-polarised) on 4 vCPUs, summing to 7.0 min.", "r²SCAN single point, 2 runs: 9 s (16 atoms, 128 k-points, spin-polarised, light settings) and 4.7 min (64 atoms, 96 k-points) on 16 vCPUs (Intel Xeon).", "r²SCAN relaxation (8 atoms, 256 k-points, spin-polarised, 4 steps): 16 s on 4 vCPUs (Intel Xeon).", "r²SCAN relaxation, 2 runs (64 atoms, 45 k-points, spin-polarised, 4 steps): 7.4 to 11 min each on 16 vCPUs (Intel Xeon).", "r²SCAN single point with band energies, 2 runs (8 atoms, 686 k-points, bands at 68 k-points, spin-polarised): 14 s each on 16 vCPUs (Intel Xeon).", "The learned potential PET-OMat, relaxations of the shaken end members, with the choice of their supercell (64 atoms): 36 s on 4 vCPUs (AMD EPYC).", "icet and the learned potential PET-OMat, search for a special quasirandom structure, and its relaxation to start DFT from (64 atoms): 26 s on 4 vCPUs (AMD EPYC).", "Together these used 7.0 vCPU-hours.", "Of these, the runs added for a random alloy's supercell (methods run: a learned potential, r²SCAN) used 7.0 vCPU-hours.", "A calculation may also rest on runs that weren't added for it.", "Its runs, timed or not, include those on its pure end members."]}}